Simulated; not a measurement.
{"formula": "C6H16Cl2N12O", "space_group": "Cmc2_1", "property": "orbital make-up of the electronic states", "method": {"name": "r²SCAN+rVV10, with Löwdin's projections of the states", "program": "our DFT code", "known_error": "In our tests on 61 crystals, our DFT code and VASP agreed within 0.05 eV on a centre and 1 point on a share nine times in ten, but another choice of orbitals often changes a share by 10 to 60% of itself, and typically moves a centre by 0.1 eV, or by 0.3 for an early metal's d and 0.7 for a metal's p."}, "notes": ["Our DFT code projects the states on free atoms' orbitals, made orthogonal by Löwdin's method, and our own script averages over energy, so counts and shares are approximate.", "A shell's centre is the mean energy of the middle 80% of its filled states, over all its element's atoms, and its marks are the means around their 10% and 90% points. Its count includes its share of the bonds, so a formally empty shell has one too.", "Energies are from the valence-band top, and states are counted down to −12 eV. A shell may have gaps between its marks, so its centre is a mean and needn't be a level. Weight in a distant band can pull a mark far out, and the centre too.", "The shares of the highest filled and the lowest empty state are means over any states that are degenerate with them. Those within 0.3 eV can differ, since a flatter band nearby can outweigh that state.", "The rest of the states lies in shells that aren't named, such as most elements' outer s, or in no orbital, as between the atoms.", "The remaining notes are on the crystal's structure and ground state.", "In a crystal of molecules, the gap in r²SCAN+rVV10 was typically 35 to 45% narrower than by G₀W₀ in our tests."], "caution": "Some of these results are doubtful; see the notes after them.", "structure": {"cell": {"a": 16.577, "b": 12.138, "c": 6.799}, "sites": [["C", "8b", 0.1949, 0.0859, 0], ["C", "8b", 0.1967, 0.1086, 0.4987], ["C", "8b", 0.1943, 0.4907, 0.1006], ["H", "4a", 0, 0.2635, 0.7194], ["H", "4a", 0, 0.3251, 0.917], ["H", "8b", 0.0895, 0.4204, 0.1938], ["H", "8b", 0.0897, 0.4358, 0.6937], ["H", "8b", 0.0959, 0.171, 0.9198], ["H", "8b", 0.1018, 0.2032, 0.4047], ["H", "8b", 0.0992, 0.0104, 0.4096], ["H", "8b", 0.1762, 0.2515, 1.0145], ["H", "8b", 0.1833, 0.2749, 0.5078], ["O", "4a", 0, 0.3375, 0.7748], ["N", "8b", 0.1192, 0.4923, 0.1673], ["N", "8b", 0.1533, 0.177, 0.9706], ["N", "8b", 0.1583, 0.0119, 0.4555], ["N", "8b", 0.1578, 0.2014, 0.4663], ["N", "8b", 0.2287, 0.3912, 0.0704], ["N", "8b", 0.2306, 0.411, 0.5704], ["Cl", "4a", 0, 0.0744, 0.7354], ["Cl", "4a", 0, 0.2823, 0.2335]], "relaxed_in": "r²SCAN+rVV10", "starting_structure": "a measured one from the Crystallography Open Database"}, "values": {"filled_shells": {"C 2p": {"electrons_per_atom": 1.9, "centre_eV": -6.46, "lower_mark_eV": -10.3, "upper_mark_eV": -3.7}, "H 1s": {"electrons_per_atom": 0.5, "centre_eV": -7.26, "lower_mark_eV": -10.5, "upper_mark_eV": -5.0}, "O 2p": {"electrons_per_atom": 5.0, "centre_eV": -3.7, "lower_mark_eV": -7.1, "upper_mark_eV": -1.4}, "N 2p": {"electrons_per_atom": 4.0, "centre_eV": -4.69, "lower_mark_eV": -10.1, "upper_mark_eV": -0.3}, "Cl 3p": {"electrons_per_atom": 5.7, "centre_eV": -0.61, "lower_mark_eV": -1.2, "upper_mark_eV": -0.2}}, "shares_within_0.3_eV_of_the_valence_band_top_percent": {"N 2p": 66, "Cl 3p": 32, "the rest": 1}, "shares_within_0.3_eV_of_the_conduction_band_bottom_percent": {"C 2p": 53, "N 2p": 38, "H 1s": 1, "the rest": 8}, "shares_of_the_highest_filled_state_percent": {"N 2p": 94, "Cl 3p": 4, "the rest": 1}, "shares_of_the_lowest_empty_state_percent": {"C 2p": 46, "N 2p": 40, "H 1s": 1, "the rest": 12}}, "ground_state": {"method": "r²SCAN+rVV10", "program": "our DFT code", "energy_above_hull_meV_per_atom": 20, "magnetic_order": "none"}, "notes_on_the_results": {"notes": ["What a shell has below the lowest energy that is counted, as in the 2s bands of N, O and F, is left out, so its count can be short. That limit may run through a band here, so the marks and centres of C 2p, H 1s and N 2p may depend on it.", "The remaining notes are on the crystal's structure and ground state.", "Its volume ends 5% smaller than in the measured structure from which it began. The calculation leaves out thermal and zero-point expansion."]}, "run_times": {"this_property": ["Our DFT code, r²SCAN+rVV10 single point with density of states (74 atoms, 36 k-points, 288-point k-mesh for the density of states): 4.5 min on 16 vCPUs (Intel Xeon)."]}}